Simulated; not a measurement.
{"formula": "Pt4SnSi", "space_group": "R-3m", "property": "plasma frequency and Fermi velocity", "method": {"name": "r²SCAN", "program": "The DFT code and BoltzTraP2 26.3.1", "known_error": "In our tests on 28 metals, its plasma frequencies missed the measured ones by 13% in the median and were mostly too high, most of all in the magnets Fe and FeSn, at 1.7 and 2.6 times the measured."}, "notes": ["BoltzTraP2 interpolated the bands from 213 irreducible k-points. The sums over the Fermi surface are at 300 K, without spin–orbit coupling. The plasma frequency is Drude's, unscreened. All electrons are taken to have one mean free path λ, which isn't calculated. Correlations that make electrons heavier are left out."], "structure": {"cell": {"a": 4.062, "c": 21.55}, "sites": [["Pt", "6c", 0, 0, 0.2035], ["Pt", "6c", 0, 0, 0.39], ["Sn", "3a", 0, 0, 0], ["Si", "3b", 0, 0, 0.5]], "relaxed_in": "r²SCAN", "starting_structure": "a calculated one from the Alexandria database"}, "values": {"plasma_frequency_eV": 6.18, "rms_fermi_velocity_1e5_m_per_s": 11.9, "resistivity_times_mean_free_path_1e-16_ohm_m2": 15.6, "lowest_plasma_frequency_eV": 5.84, "highest_plasma_frequency_eV": 6.35, "resistivity_times_mean_free_path_along_best_axis_1e-16_ohm_m2": 15.0, "resistivity_times_mean_free_path_along_worst_axis_1e-16_ohm_m2": 17.0}, "ground_state": {"method": "r²SCAN", "program": "dft", "energy_above_hull_meV_per_atom": 68, "magnetic_order": "none"}, "notes_on_the_results": {"notes": ["The plasma frequency is 6.35 eV in the ab plane and 5.84 along c, with a root mean square of 6.18. On their own k-mesh, these sums have 0.18 states per eV and atom at the Fermi level.", "The resistivity times λ is 15.0 × 10⁻¹⁶ Ω m² in the ab plane and 17.0 along c, with a harmonic mean of 15.6.", "The remaining notes are on the crystal's structure and ground state.", "The crystal's relaxation began in space group C2/c with 12 atoms in the primitive cell, and ended within 0.03 Å of the higher symmetry of space group R-3m."]}, "run_times": {"this_property": ["r²SCAN single point with band energies, 3 runs (6 atoms, 500 k-points): from 20 s (bands at 98 k-points) to 29 s (bands at 320 k-points) on 4 vCPUs (Intel Xeon), summing to 71 s.", "BoltzTraP2, band interpolation and Boltzmann transport, 2 runs (6 atoms, 3 bands): 8 s (213 irreducible k-points) and 9 s (98 irreducible k-points) on 4 vCPUs (AMD EPYC).", "Together these used 5.9 vCPU-minutes."]}}